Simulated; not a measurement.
{"formula": "Rb7NaSi8", "space_group": "Pa-3", "property": "spin–orbit splittings at the band edges", "method": {"name": "r²SCAN with spin–orbit coupling", "program": "dft", "known_error": "In our tests on 11 semiconductors with no atom heavier than tellurium, r²SCAN's split-off energies were typically 5% under the measured ones (in Carrier and Wei, arXiv:cond-mat/0403409), while its gaps are usually too narrow, and its spin splittings have had only one test against measurement (Sakano et al., arXiv:1205.3005)."}, "notes": ["The bands, and so the gap, were made self-consistent with spin–orbit coupling, with no atom moved.", "The crystal has an inversion, which with time reversal keeps every level twofold, so no band's spins are split.", "Coordinates of k are in the reciprocal axes of the conventional cell.", "The remaining notes are on the crystal's structure and ground state.", "The gap in r²SCAN is typically 20 to 30% too narrow, by our tests."], "values": {"r²SCAN_gap_without_the_coupling_eV": 2.07, "r²SCAN_gap_with_the_coupling_eV": 2.07, "valence_top_at": "near k = (0.33, 0, 0)", "conduction_bottom_at": "near k = (0.39, 0.39, 0.39)", "valence_spin_splitting_meV": 0, "valence_spin_splitting_coefficient_α_eV_Å": 0, "conduction_spin_splitting_meV": 0, "conduction_spin_splitting_coefficient_α_eV_Å": 0}, "structure": {"cell": {"a": 13.074}, "sites": [["Rb", "4a", 0, 0, 0], ["Rb", "24d", 0.042, 0.2254, 0.3132], ["Na", "4b", 0.5, 0.5, 0.5], ["Si", "8c", 0.3017, 0.3017, 0.3017], ["Si", "24d", 0.0616, 0.7013, 0.9231]], "relaxed_in": "r²SCAN", "starting_structure": "a calculated one from the Materials Project"}, "ground_state": {"method": "r²SCAN", "program": "dft", "energy_above_hull_meV_per_atom": 0, "magnetic_order": "none"}, "notes_on_the_results": {"notes": ["Without the coupling, neither edge is a threefold level that lies clear of the other bands, so no split-off energy is given."]}, "run_times": {"this_property": ["r²SCAN+SOC single point with band energies (64 atoms, 4 k-points, with a search for the band edges over many further k-points): 68 s on 16 vCPUs (AMD EPYC)."]}}